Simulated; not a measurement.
{"formula": "TaCoRu2", "space_group": "P4/mmm", "property": "Mössbauer parameters", "of": {"nucleus": "99Ru"}, "method": {"name": "r²SCAN", "program": "dft", "known_error": "In our tests its isomer shifts missed 11 measured ones by 0.06 mm/s on average, of a range of 1.9."}, "notes": ["The parameters are for atoms at rest. Velocities are for the γ ray of 89.4 keV. The coupling is eQVzz, for the excited level's tabulated quadrupole moment Q of +231 mb (Stone, IAEA, INDC(NDS)-0833, 2021).", "The hyperfine field rests on the calculated magnetic order, leaves out its orbital and dipolar parts, which can be as large, and isn't given as a value. In our tests on two oxides, with parallel spins, it was 0.9 and 2.9 times the measured one.", "The isomer shift is against Ru metal, from the density at the nucleus by a straight line that is fitted to the measured shifts of 11 sites. Four of those are complex ions, which we calculated in salts of our own choice. We haven't compared this nucleus's calculated couplings with measured ones.", "Spin–orbit coupling is left out, which can move the gradients at and beside Ta. In our tests it moved some heavy elements' by next to nothing, and Bi's in Bi₂Se₃ by over half.", "The gradients are those of the magnetic state, whose order, uneven filling of the orbitals or slight distortion can give a site a gradient or an asymmetry that the structure's symmetry forbids.", "A range runs over a site's atoms, which the magnetic state makes differ.", "The remaining notes are on the crystal's structure and ground state.", "r²SCAN puts the magnetic metals Cr, Fe and Co too low in energy beside many of their compounds, so one that has been made can seem unstable, most of all where that element is among its competing phases.", "r²SCAN can give a metal moments that are too large, or that the real one lacks, and can choose the wrong order."], "caution": "The crystal's structure or ground state is in some doubt; see the notes after the results.", "values": {"sites": {"Ru": {"isomer_shift_mm_per_s": 0.04, "quadrupole_coupling_mm_per_s": {"from": 0.15, "to": 0.21}, "Vzz_1e21_V_per_m2": {"from": 1.94, "to": 2.67}, "asymmetry": {"from": 0.01, "to": 0.73}, "Vzz_axis": "along c", "contact_hyperfine_field_T": null}}}, "structure": {"cell": {"a": 3.845, "c": 3.732}, "sites": [["Ta", "1a", 0, 0, 0], ["Co", "1c", 0.5, 0.5, 0], ["Ru", "2e", 0, 0.5, 0.5]], "relaxed_in": "r²SCAN", "starting_structure": "a calculated one from the Alexandria database"}, "ground_state": {"method": "r²SCAN", "program": "dft", "energy_above_hull_meV_per_atom": 98, "magnetic_order": "antiferromagnetic"}, "notes_on_the_results": {"notes": ["At Ru the calculation gives a contact hyperfine field of size 0.0 to 7.4 T.", "By Löwdin's projections, Ru's d orbitals hold 7.34 electrons, and dxy + dx²−y² − (dxz + dyz)/2 − dz² is −0.08, with z along the axis of Vzz. These counts move charge from anions to cations, so they compare only between sites with like neighbours, and to about 0.03 electron. A positive imbalance makes Vzz more positive, but uneven p orbitals, which aren't counted, often outweigh it.", "The remaining notes are on the crystal's structure and ground state.", "In its magnetic order, a distortion strains the crystal by up to 0.5%, which is averaged out in the structure that is given."]}, "run_times": {"this_property": ["r²SCAN single point with electric field gradients, 2 runs (8 atoms, spin-polarised): 62 s (1,716 k-points) and 89 s (3,564 k-points) on 16 vCPUs (AMD EPYC).", "r²SCAN single point (8 atoms, 1,872 k-points, spin-polarised): 66 s on 16 vCPUs (AMD EPYC).", "Together these used 58 vCPU-minutes."]}}